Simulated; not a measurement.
{"formula": "VCrMnRu", "space_group": "F-43m", "property": "Bader charges", "method": {"name": "r²SCAN, with Bader's analysis of the density", "program": "our DFT code", "known_error": "In our tests on over 100 crystals, our DFT code's and VASP's mean charges of an element differed by 0.01 e in the median, and by about 0.3 e at most, in perchlorates, where our DFT code's match a calculation with all the electrons."}, "notes": ["A Bader charge is not an oxidation state: in a salt it's usually smaller, and in an alloy it also counts how the atoms share the space.", "Our own script averages the atoms' charges, and gives any maximum of the density on a bond between two like atoms of a non-metal or metalloid to those atoms.", "Electrons between the atoms, as in an electride, count as an atom's unless the density has a maximum there.", "The remaining notes are on the crystal's structure and ground state.", "r²SCAN puts the magnetic metals Cr, Fe and Co too low in energy beside many of their compounds, so one that has been made can seem unstable, most of all where that element is among its competing phases.", "r²SCAN can give a metal moments that are too large, or that the real one lacks, and can choose the wrong order."], "structure": {"cell": {"a": 5.996}, "sites": [["V", "4a", 0, 0, 0], ["Cr", "4c", 0.25, 0.25, 0.25], ["Mn", "4b", 0.5, 0.5, 0.5], ["Ru", "4d", 0.75, 0.75, 0.75]], "relaxed_in": "r²SCAN", "starting_structure": "a calculated one from the Alexandria database"}, "values": {"mean_charges_e": {"V": 0.87, "Cr": 0.24, "Mn": 0.33, "Ru": -1.43}, "mean_basin_volumes_Å3": {"V": 10.5, "Cr": 12.4, "Mn": 11.6, "Ru": 19.4}}, "ground_state": {"method": "r²SCAN", "program": "our DFT code", "energy_above_hull_meV_per_atom": 10, "magnetic_order": "ferrimagnetic"}, "run_times": {"this_property": ["Our DFT code, r²SCAN single point with Bader charges (4 atoms, 16×16×16 k-mesh, spin-polarised): 1.7 min on 4 vCPUs (Intel Xeon)."]}}